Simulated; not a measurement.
{"film": "amorphous In–Mg–Zn oxide (In:Mg:Zn = 3:1:2)", "defect": "one added H", "series": "Added H atoms in amorphous In–Mg–Zn oxide (In:Mg:Zn = 3:1:2), from site to site", "method": "Plane-wave PAW DFT in our DFT code, at the one k-point (¼, ¼, ¼) and at the film's own fixed lattice. r²SCAN found the structures, with the middle of a smooth cutoff at 330 eV in the searches and then at 540 eV. HSE06, DD-PBE0 and HISS are single points at those structures, at 510 eV. DD-PBE0 has 1/ε∞ = 0.265 of exact exchange, by the film's calculated ε∞, and HISS is a double range-separated hybrid. An even number of electrons was relaxed without spin, and then tested for a lower magnetic state in r²SCAN, but in the hybrids only at saddles with a narrow gap. \"HSE06, relaxed\" is no single point, but has each structure converged again in HSE06. At each charge DFT relaxed starting structures about the site, and for a full shell that stayed there a learned potential proposed more. The lowest form at the site was taken, which needn't be the lowest in the cell. Where hops were searched, it then settled, step by step, into any lower minimum that it reaches with its electrons kept, either over less than 0.2 eV or, if that minimum is no hop away, by a way no higher than its lowest hop. Values are for the settled form unless they say otherwise. H was searched throughout one sphere, of radius 3.5 Å about an O, so its forms lie at different places. At +1 it's a hydroxyl. At −1 it was searched as H⁻ on metal, and separately as a hydroxyl beside two electrons that metals trap within 4.2 Å of the H, and a level takes the lower of those in each method unless it says otherwise. That second search mostly began by drawing two metals together as the O between them made way, or by making room for a lone pair on any Sn, Sb or Ge. It had no learned potential, hops or settling, so how fast its form arises is unknown, and charge 0 wasn't started from it. A hop moves an O or H by over 1.5 Å to another site, or changes what an H is bonded to. It keeps any trapped electrons at every minimum and saddle on its way, and in r²SCAN has a barrier back of at least 0.15 eV. Its barrier is r²SCAN's highest saddle over the start, with no zero-point energy or correction for images. Where it has several, those within 0.1 eV of that one were tested too, and some lower ones, as where its prefactor is large. Its rate adds the waiting time over any of them that lengthens the wait by a quarter or more in some method. An untested one may still be the slowest. A rate is along that one way, and counts no time in any minimum but the start. A hop's end may fall further. A single hop may be undone, so these aren't the activation energies of diffusion. Climbing-image nudged elastic bands (NEBs) ran towards the likeliest neighbouring minima. A saddle was sought at each hump, and any that converged was relaxed down both sides, until saddles, or NEBs with no hump, joined the two ends, or a few rounds had run. The lowest hops found are given, with each sort of end in turn. Rates are from harmonic transition-state theory with quantum modes and no thermal expansion, times Skodje and Truhlar's tunnelling factor for a parabolic barrier. A prefactor is one saddle's rate divided by exp(−barrier/kT), so it includes the zero-point energy, which the barrier leaves out. Every method's rate has r²SCAN's prefactor, in which any other mode within 15 cm⁻¹ of zero counts as 15. The modes are the whole cell's, at the lower cutoff. Structures and charges are r²SCAN's. A metal counts as bonded to O and to H within 2.65 and 2.45 Å for In, 2.65 and 2.45 Å for Mg and 2.5 and 2.25 Å for Zn. A bond to O is broken or made if it passes that by 0.15 Å on both sides. Coordinates are in Å from the O, the vacant site, the H or the middle of two H.", "film's_making": "The film is modelled by 6 cubic and periodic cells of 162 atoms, with no surface and no hydrogen of their own. They're fully oxidised (In at +3, Mg at +2, Zn at +2), so no cation dopes them, and they have no carriers. A learned potential cooled each from a melt, at 30 K/ps from 1,900 to 700 K, at no pressure. Its cations began mixed at random, and cells so small can't show whether they would separate. 1 more of this film's cells was dropped for beginning to crystallise. r²SCAN relaxed the cells to zero pressure, though a cube keeps a shear stress, mostly of 1 to 2 GPa, and aged them: it put a vacancy (neutral, and +2) or a proton at each O, or a hydride beside each metal atom, relaxed, undid that and relaxed again, and kept forms that were over 0.04 eV lower with no O–O or metal–metal bond. A wider search can still find lower ones. A sputtered or ALD film isn't made so, and its structure may differ.", "known_errors": "A random sample of defects was repeated, across some tens of amorphous oxides of In or Sn with various other cations. At the same structures, 55 r²SCAN barriers differed in VASP by 0.04 eV (root mean square; 5% of their mean). Against the RPA at the same structures, 227 barriers differed by 14% of their mean in r²SCAN, 8% in HSE06, 7% in DD-PBE0 and 18% in HISS (root mean squares). On average r²SCAN's were 7% lower, and HISS's 7% higher. The following tests are of the same methods in amorphous In–Ga–Zn oxides, and not in this film. At 34 sites r²SCAN's search was repeated with twice the effort and another seed. Of their 50 lowest barriers, 37 stayed within 0.05 eV. The rest moved by a median of 24%, and three several-fold, mostly as the defect began in another form. At the full cutoff and with opposite finite differences, 12 hops' r²SCAN prefactors moved by 0.08 of a decade (root mean square; 20%), but the harmonic approximation itself wasn't tested. Converged again in cells eight times as large, in r²SCAN at the lower cutoff, 61 barriers moved by 0.10 eV (root mean square; 12% of their mean), and most where the defect rearranges the film widely. Nine more had saddles whose filled level lay over r²SCAN's conduction edge or within 0.3 eV of it, and at least four of those ionised. Even with their electrons kept at the defect, the nine fell by 25% on average (17% in HSE06 at those structures), and two by over 75%. ", "lab_check": "Nothing that this method gives for defects in this film has been checked against measurements. Against six measured amorphous oxides with Sn or Mg, HSE06's gaps were on average 31% too narrow, and HISS's and DD-PBE0's 12 and 15% off (root mean squares). What follows is of the same method in oxides of In, Ga and Zn alone. We found no measurement of single hops in a film, or of H⁻'s, so only H⁺'s long-range diffusion was tested. For H⁺ in crystalline In₂O₃, HSE06's diffusivity at 450 °C was 6 times the measured one, within our bar of 30 times, but its activation energy was 44% (0.21 eV) too high, which misses our bar of 25%. In amorphous InGaZnO₄, HSE06's diffusivity (a geometric mean of eight cells) was off from four measured ones by a factor of 12 (from the logarithms' root mean square), within the bar of 30, being about 12 times too low at 100 °C and 19 times too high at 400. Its activation energy was 54% (0.44 eV) over the slope through those four, which misses the bar of 25%, and the other methods' were 46 to 68% over. The search was widened after the first comparison, in which HSE06 had a factor of 14 and 61%. The four are from one study, by way of a later paper's figure, of films rich in H whose ratio we took to be 1:1:1, and don't lie on one line: deuterium's slope up to 200 °C is 0.89 eV, and H's from 300 °C is 1.29. In crystalline ZnO, where we set no bar as measured slopes disagree, HSE06's diffusivity at 300 °C was about 85 times two measured ones, which traps may lower. Models of films' anneals and transistors' drift that were built on like calculations have missed their tests against measurements.", "cell": {"atoms": "In36 Mg12 Zn24 O90", "side_Å": 12.73, "film's_density_g/cm³": 5.93}, "site": "cell 3, site 80, an O that was chosen at random, apart from its cell's others", "charges": [{"charge": "+1", "start": {"hydrogen_is": "a hydroxyl", "hydrogen": [{"nearest_O_Å": 1.018, "next_O_Å": 1.56, "between_those_O_Å": 2.55, "nearest_O's_metals": "In at 2.14 Å (5 O), In at 2.22 Å (6 O), Mg at 2.36 Å (6 O)", "Bader_charge_e": 0.63}]}, "search": "47 relaxations at neighbouring places, 79 NEBs and 95 saddles", "hops": [{"hop": "the proton moves to another O", "saddles_on_the_way": 3, "at_the_highest": "H turns on its O", "H_moves_Å": [3.2], "film's_change": {"furthest_move": "Zn by 1.08 Å", "move_over_0.5_Å": "1 Zn, 1 In and 1 O", "bonds_broken": "1 In–O and 1 Zn–O", "bonds_made": "1 In–O and 1 Zn–O"}, "saddle": {"its_unstable_mode_moves_most": "H", "hydrogen": [{"nearest_O_Å": 0.965, "next_O_Å": 2.11, "between_those_O_Å": 2.87, "nearest_O's_metals": "In at 2.14 Å (6 O), In at 2.23 Å (5 O), Mg at 2.27 Å (6 O)", "Bader_charge_e": 0.58}], "atoms_within_3.5_Å_of_the_moving_H_xyz": "H 0.00 0.00 0.00; O -0.22 -0.02 -0.94; O 0.57 1.53 1.34; Mg -0.29 2.19 -0.42; O -2.10 1.20 0.47; Zn -1.13 0.79 2.12; In 1.10 -1.19 -2.15; In 2.33 0.48 1.25; O 2.61 -0.25 -0.74; Zn -2.75 -0.64 -0.20; In -1.35 0.51 -2.79; O 2.19 -1.57 1.73; O 1.67 2.55 -1.38; O 0.58 -3.12 -1.22; O -1.00 -1.63 -2.87; O -1.70 -1.02 2.85", "imaginary_wavenumber_cm⁻¹": 262}, "end": {"hydrogen_is": "a hydroxyl", "hydrogen": [{"nearest_O_Å": 0.977, "next_O_Å": 1.89, "between_those_O_Å": 2.63, "nearest_O's_metals": "Zn at 2.00 Å (4 O), In at 2.13 Å (6 O), Mg at 2.34 Å (6 O)", "Bader_charge_e": 0.59}]}, "end_over_the_start_eV": {"r²SCAN": 0.34, "HSE06": 0.43, "DD-PBE0": 0.43, "HISS": 0.5, "HSE06, relaxed": 0.42}, "barrier_eV": {"r²SCAN": 0.5, "HSE06": 0.59, "DD-PBE0": 0.6, "HISS": 0.65, "HSE06, relaxed": 0.59}, "barrier's_range_across_methods": {"eV": 0.15, "percent_of_their_mean": 26}, "zero-point_change_eV": -0.05, "other_saddles_that_slow_it": [{"over_r²SCAN's_highest_eV": {"r²SCAN": -0.03, "HSE06": -0.04, "DD-PBE0": -0.04, "HISS": 0.0}, "imaginary_wavenumber_cm⁻¹": 183, "zero-point_change_eV": -0.04, "prefactor_THz": {"100 °C": 37.0, "250 °C": 39.0, "400 °C": 42.0}}, {"over_r²SCAN's_highest_eV": {"r²SCAN": -0.03, "HSE06": -0.06, "DD-PBE0": -0.06, "HISS": -0.08}, "imaginary_wavenumber_cm⁻¹": 105, "zero-point_change_eV": -0.03, "prefactor_THz": {"100 °C": 9.3, "250 °C": 8.8, "400 °C": 8.6}}], "rates": {"100 °C": {"prefactor_THz": 53.0, "log10_of_the_rate_per_second": {"r²SCAN": 6.4, "HSE06": 5.3, "DD-PBE0": 5.3, "HISS": 4.5, "HSE06, relaxed": 5.4}, "range_in_decades": 2.0, "H's_rate_over_D's": 1.0}, "250 °C": {"prefactor_THz": 52.0, "log10_of_the_rate_per_second": {"r²SCAN": 8.2, "HSE06": 7.5, "DD-PBE0": 7.5, "HISS": 6.9, "HSE06, relaxed": 7.5}, "range_in_decades": 1.3, "H's_rate_over_D's": 1.0}, "400 °C": {"prefactor_THz": 55.0, "log10_of_the_rate_per_second": {"r²SCAN": 9.3, "HSE06": 8.7, "DD-PBE0": 8.7, "HISS": 8.3, "HSE06, relaxed": 8.7}, "range_in_decades": 1.0, "H's_rate_over_D's": 1.0}}, "notes": ["Its rates, and H's over D's (in r²SCAN), count the other saddles given too, while the barrier and the prefactor beside them are those of r²SCAN's highest alone. A height over it is from single points at both saddles, as the search left them, with spin tested only at a narrow gap. Relaxed HSE06 takes HSE06's."]}, {"hop": "the proton moves to another O", "saddles_on_the_way": 4, "H_moves_Å": [3.18], "film's_change": {"furthest_move": "O by 1.00 Å", "move_over_0.5_Å": "4 O, 2 In and 1 Mg", "bonds_broken": "5 In–O and 1 Zn–O", "bonds_made": "3 In–O, 1 Mg–O and 1 Zn–O"}, "saddle": {"its_unstable_mode_moves_most": "H", "hydrogen": [{"nearest_O_Å": 0.979, "next_O_Å": 1.96, "between_those_O_Å": 2.76, "nearest_O's_metals": "In at 2.12 Å (6 O), Mg at 2.17 Å (5 O), In at 2.22 Å (5 O)", "Bader_charge_e": 0.56}], "atoms_within_3.5_Å_of_the_moving_H_xyz": "H 0.00 0.00 0.00; O 0.66 0.72 -0.11; O -0.98 -1.26 -1.13; Zn -1.91 -0.10 1.27; In -0.91 1.82 -1.22; In 2.05 -0.58 -1.06; Zn -0.46 -2.54 0.22; O -2.52 0.95 -0.30; O -1.03 1.68 1.90; O 1.53 -2.37 0.10; Mg 0.82 2.56 1.03; O -1.56 -1.95 1.78; O -0.56 0.88 -3.02; Zn -2.95 -0.58 -1.33", "imaginary_wavenumber_cm⁻¹": 175}, "end": {"hydrogen_is": "a hydroxyl", "hydrogen": [{"nearest_O_Å": 0.978, "next_O_Å": 1.79, "between_those_O_Å": 2.76, "nearest_O's_metals": "Zn at 2.01 Å (5 O), In at 2.18 Å (6 O)", "Bader_charge_e": 0.57}]}, "end_over_the_start_eV": {"r²SCAN": 0.4, "HSE06": 0.31, "DD-PBE0": 0.31, "HISS": 0.29, "HSE06, relaxed": 0.3}, "barrier_eV": {"r²SCAN": 0.9, "HSE06": 0.91, "DD-PBE0": 0.91, "HISS": 0.96, "HSE06, relaxed": 0.89}, "barrier's_range_across_methods": {"eV": 0.08, "percent_of_their_mean": 8}, "zero-point_change_eV": -0.01, "rates": {"100 °C": {"prefactor_THz": 210.0, "log10_of_the_rate_per_second": {"r²SCAN": 2.1, "HSE06": 2.1, "DD-PBE0": 2.0, "HISS": 1.3, "HSE06, relaxed": 2.4}, "range_in_decades": 1.0, "H's_rate_over_D's": 0.9}, "250 °C": {"prefactor_THz": 270.0, "log10_of_the_rate_per_second": {"r²SCAN": 5.7, "HSE06": 5.7, "DD-PBE0": 5.7, "HISS": 5.2, "HSE06, relaxed": 5.9}, "range_in_decades": 0.7, "H's_rate_over_D's": 0.9}, "400 °C": {"prefactor_THz": 310.0, "log10_of_the_rate_per_second": {"r²SCAN": 7.7, "HSE06": 7.7, "DD-PBE0": 7.7, "HISS": 7.3, "HSE06, relaxed": 7.9}, "range_in_decades": 0.6, "H's_rate_over_D's": 1.0}}}, {"hop": "the proton moves to another O", "saddles_on_the_way": 2, "at_the_highest": "a rearrangement on the way", "H_moves_Å": [2.79], "film's_change": {"furthest_move": "O by 0.89 Å", "move_over_0.5_Å": "3 O, 1 In and 1 Zn", "bonds_broken": "1 In–O and 2 Zn–O", "bonds_made": "2 In–O and 2 Zn–O"}, "saddle": {"its_unstable_mode_moves_most": "H", "hydrogen": [{"nearest_O_Å": 0.979, "next_O_Å": 1.95, "between_those_O_Å": 2.88, "nearest_O's_metals": "Zn at 2.03 Å (4 O), In at 2.29 Å (5 O), In at 2.37 Å (5 O), Mg at 2.54 Å (6 O)", "Bader_charge_e": 0.57}], "atoms_within_3.5_Å_of_the_moving_H_xyz": "H 0.00 0.00 0.00; O 0.18 0.24 -0.93; O -1.00 -0.67 1.54; Mg -2.17 -0.37 -0.15; Zn 1.83 -0.93 -0.92; O 2.24 -0.43 1.01; In 0.63 -1.93 1.54; In -0.40 2.46 -0.90; O -1.78 2.00 0.60; O 1.00 -2.61 -0.43; O -1.98 -2.35 -0.71; O 0.81 1.92 2.37; In -1.28 1.41 2.56; O 1.66 2.64 -0.76; O -2.51 0.11 -2.08; In 2.51 1.78 1.08; In 0.22 0.15 -3.30", "imaginary_wavenumber_cm⁻¹": 94}, "end": {"hydrogen_is": "a hydroxyl", "hydrogen": [{"nearest_O_Å": 0.997, "next_O_Å": 1.68, "between_those_O_Å": 2.65, "nearest_O's_metals": "Mg at 2.17 Å (6 O), In at 2.24 Å (5 O), In at 2.28 Å (5 O), Zn at 2.48 Å (5 O)", "Bader_charge_e": 0.6}]}, "end_over_the_start_eV": {"r²SCAN": 0.55, "HSE06": 0.65, "DD-PBE0": 0.66, "HISS": 0.76, "HSE06, relaxed": 0.64}, "barrier_eV": {"r²SCAN": 0.93, "HSE06": 1.02, "DD-PBE0": 1.03, "HISS": 1.13, "HSE06, relaxed": 1.02}, "barrier's_range_across_methods": {"eV": 0.2, "percent_of_their_mean": 20}, "zero-point_change_eV": -0.04, "rates": {"100 °C": {"prefactor_THz": 53.0, "log10_of_the_rate_per_second": {"r²SCAN": 1.2, "HSE06": -0.1, "DD-PBE0": -0.2, "HISS": -1.5, "HSE06, relaxed": 0.0}, "range_in_decades": 2.7, "H's_rate_over_D's": 0.8}, "250 °C": {"prefactor_THz": 55.0, "log10_of_the_rate_per_second": {"r²SCAN": 4.8, "HSE06": 3.9, "DD-PBE0": 3.8, "HISS": 2.9, "HSE06, relaxed": 3.9}, "range_in_decades": 1.9, "H's_rate_over_D's": 0.9}, "400 °C": {"prefactor_THz": 58.0, "log10_of_the_rate_per_second": {"r²SCAN": 6.8, "HSE06": 6.1, "DD-PBE0": 6.0, "HISS": 5.3, "HSE06, relaxed": 6.1}, "range_in_decades": 1.5, "H's_rate_over_D's": 0.9}}}], "notes": ["It also shifts to and from a neighbouring place, over less than 0.2 eV and with too low a barrier back to count as a hop.", "The search also has a saddle that r²SCAN converged from a structure to which HSE06 had carried a higher one."]}, {"charge": "−1", "start": {"hydrogen_is": "H on metal", "hydrogen": [{"nearest_O_Å": 2.485, "its_metals": "In at 1.88 Å (5 O), In at 2.02 Å (5 O)", "Bader_charge_e": -0.47}]}, "search": "22 relaxations at neighbouring places, 13 NEBs and 17 saddles", "ionising": "It can give electrons to the conduction band, as it becomes a hydroxyl. In r²SCAN the lowest such way found has its top 0.86 eV over the start. That is only an upper bound, and has no rate, since the band lies well over its true edge at this k-point. That way is lower than any hop that was found at this charge, so in r²SCAN it would probably ionise first.", "hops": [{"hop": "H moves among the metals", "saddles_on_the_way": 1, "H_moves_Å": [3.86], "film's_change": {"furthest_move": "O by 1.29 Å", "move_over_0.5_Å": "2 O", "bonds_broken": "2 In–O", "bonds_made": "1 In–O"}, "saddle": {"its_unstable_mode_moves_most": "H", "hydrogen": [{"nearest_O_Å": 2.306, "its_metals": "In at 1.97 Å (5 O), In at 2.19 Å (5 O)", "Bader_charge_e": -0.45}], "atoms_within_3.5_Å_of_the_moving_H_xyz": "H 0.00 0.00 0.00; In -0.82 -1.78 0.20; In -1.75 1.11 -0.71; O -1.50 0.93 1.48; O -1.70 -1.00 -1.58; O 1.17 -2.36 -0.18; In 0.02 -0.13 2.86; O -0.81 1.82 -2.40; O 1.94 -0.82 2.37; O 3.06 1.02 -0.25; O -0.59 -2.15 2.42; O 0.82 3.30 -0.01; In -0.63 2.86 1.77; Mg 2.93 -1.50 -1.10; O -2.96 -1.63 0.82", "imaginary_wavenumber_cm⁻¹": 94}, "end": {"hydrogen_is": "H on metal", "hydrogen": [{"nearest_O_Å": 2.431, "its_metals": "In at 1.91 Å (5 O), In at 1.97 Å (5 O)", "Bader_charge_e": -0.46}]}, "end_over_the_start_eV": {"r²SCAN": 0.7, "HSE06": 0.73, "DD-PBE0": 0.74, "HISS": 0.8, "HSE06, relaxed": 0.71}, "barrier_eV": {"r²SCAN": 1.09, "HSE06": 1.13, "DD-PBE0": 1.14, "HISS": 1.23, "HSE06, relaxed": 1.12}, "barrier's_range_across_methods": {"eV": 0.14, "percent_of_their_mean": 12}, "zero-point_change_eV": -0.03, "rates": {"100 °C": {"prefactor_THz": 15.0, "log10_of_the_rate_per_second": {"r²SCAN": -1.5, "HSE06": -2.1, "DD-PBE0": -2.2, "HISS": -3.4, "HSE06, relaxed": -2.0}, "range_in_decades": 1.9, "H's_rate_over_D's": 1.3}, "250 °C": {"prefactor_THz": 12.0, "log10_of_the_rate_per_second": {"r²SCAN": 2.6, "HSE06": 2.2, "DD-PBE0": 2.1, "HISS": 1.3, "HSE06, relaxed": 2.3}, "range_in_decades": 1.3, "H's_rate_over_D's": 1.2}, "400 °C": {"prefactor_THz": 11.0, "log10_of_the_rate_per_second": {"r²SCAN": 4.9, "HSE06": 4.6, "DD-PBE0": 4.5, "HISS": 3.9, "HSE06, relaxed": 4.6}, "range_in_decades": 1.0, "H's_rate_over_D's": 1.1}}}, {"hop": "H moves among the metals", "saddles_on_the_way": 1, "H_moves_Å": [3.39], "film's_change": {"furthest_move": "O by 0.97 Å", "move_over_0.5_Å": "3 O and 1 In", "bonds_broken": "2 In–O", "bonds_made": "1 In–O"}, "saddle": {"its_unstable_mode_moves_most": "H", "hydrogen": [{"nearest_O_Å": 2.372, "its_metals": "In at 1.85 Å (4 O), Mg at 2.31 Å (4 O)", "Bader_charge_e": -0.47}], "atoms_within_3.5_Å_of_the_moving_H_xyz": "H 0.00 0.00 0.00; In 1.57 0.42 -0.87; Mg -1.63 -1.61 0.23; O -1.54 -0.72 -1.66; O 2.11 -1.20 0.40; In -1.75 1.48 -0.96; O 0.43 2.38 -0.78; O -1.51 1.98 1.07; O -2.14 -0.90 2.00; In 0.36 2.79 1.29; In 1.31 -3.07 0.07; O -0.59 -3.27 0.86; In -0.36 -1.88 -2.88", "imaginary_wavenumber_cm⁻¹": 97}, "end": {"hydrogen_is": "H on metal", "hydrogen": [{"nearest_O_Å": 2.263, "its_metals": "In at 1.74 Å (5 O), In at 1.83 Å (4 O)", "Bader_charge_e": -0.44}]}, "end_over_the_start_eV": {"r²SCAN": 0.7, "HSE06": 0.7, "DD-PBE0": 0.7, "HISS": 0.72, "HSE06, relaxed": 0.69}, "barrier_eV": {"r²SCAN": 1.32, "HSE06": 1.33, "DD-PBE0": 1.34, "HISS": 1.45, "HSE06, relaxed": 1.33}, "barrier's_range_across_methods": {"eV": 0.13, "percent_of_their_mean": 10}, "zero-point_change_eV": -0.05, "rates": {"100 °C": {"prefactor_THz": 59.0, "log10_of_the_rate_per_second": {"r²SCAN": -4.1, "HSE06": -4.2, "DD-PBE0": -4.3, "HISS": -5.9, "HSE06, relaxed": -4.2}, "range_in_decades": 1.7, "H's_rate_over_D's": 1.2}, "250 °C": {"prefactor_THz": 49.0, "log10_of_the_rate_per_second": {"r²SCAN": 0.9, "HSE06": 0.9, "DD-PBE0": 0.8, "HISS": -0.3, "HSE06, relaxed": 0.9}, "range_in_decades": 1.2, "H's_rate_over_D's": 1.1}, "400 °C": {"prefactor_THz": 45.0, "log10_of_the_rate_per_second": {"r²SCAN": 3.7, "HSE06": 3.7, "DD-PBE0": 3.6, "HISS": 2.8, "HSE06, relaxed": 3.7}, "range_in_decades": 1.0, "H's_rate_over_D's": 1.1}}}]}], "note_on_the_runs": "A run of rough relaxations has up to four, with the time of all and the steps of the longest.", "run_times": ["rough r²SCAN relaxations of a search, in our DFT code, 21 runs (163 atoms): 77 to 1,558 s each on 4 vCPUs (AMD EPYC, Intel Xeon).", "rough r²SCAN bands, with their saddles and descents, in our DFT code, 92 runs (163 atoms): 148 to 6,443 s each on 4 vCPUs (AMD EPYC, Intel Xeon).", "r²SCAN saddle search and single point, in our DFT code, 7 runs (163 atoms): 225 to 1,164 s each on 8 vCPUs (AMD EPYC, Intel Xeon).", "HSE06 saddle search and single point, in our DFT code, 6 runs (163 atoms): 32 to 64 s each on one H100.", "a rough r²SCAN saddle and its descents, in our DFT code (163 atoms): 428 s on 4 vCPUs (AMD EPYC).", "single points in HSE06, DD-PBE0, HISS, with the search for lower states, in our DFT code, 10 runs (163 atoms): 37 to 78 s each on one H100.", "r²SCAN relaxation and single point, in our DFT code, 5 runs (163 atoms): 364 to 564 s each on 8 vCPUs (Intel Xeon).", "HSE06 relaxation and single point, in our DFT code, 5 runs (163 atoms): 24 to 42 s each on one H100.", "the whole cell's rough r²SCAN force constants, by finite differences, in our DFT code, 9 runs (163 atoms): 184 to 255 s each on one H100.", "single points in r²SCAN, HSE06, DD-PBE0, HISS, with the search for lower states, in our DFT code, 3 runs (163 atoms): 44 to 54 s each on one H100."]}